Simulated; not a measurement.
{"formula": "AgBiF4", "space_group": "P4/mmm", "property": "surface energy and band edges", "of": {"face": "(1 0 0)", "termination": "half a plane of BiF2, with AgF2 at 1.98 Å beneath it as cut"}, "method": {"name": "r²SCAN on a slab, with HSE06 for the band edges that are marked so", "program": "dft", "known_error": "In our tests on ten faces, ionisation energies were on average 0.4 eV off in HSE06 and 0.8 in r²SCAN, and up to 1.1 and 1.7 too low (MgO), and seven faces' affinities 0.3 and 0.4 eV off on average, and up to 0.9 and 1.2; the surface energy is untested."}, "notes": ["The cut leaves half of one plane on each side, and a face that ends in a whole plane can have very different values.", "The cut breaks 8.7 Ag–F (2.54 Å) and 8.7 Bi–F (2.38 Å) bonds per nm², for the two new faces together.", "The slab is bare and stoichiometric. A learned potential (PET-OMat) chose its cut and starting positions, from which r²SCAN relaxed it, with its middle held. A reconstruction may have been missed.", "The remaining notes are on the crystal's structure and ground state.", "r²SCAN puts Cu's and Ag's filled d levels too high, so such a compound's gap is typically 1 to 2 eV too narrow, and can close.", "With spin–orbit coupling a gap in r²SCAN is usually too narrow, so it needn't be nearer the real one than the gap without."], "structure": {"cell": {"a": 3.957, "c": 5.816}, "sites": [["Ag", "1a", 0, 0, 0], ["Bi", "1d", 0.5, 0.5, 0.5], ["F", "4i", 0, 0.5, 0.2734]], "relaxed_in": "r²SCAN", "starting_structure": "a calculated one, made by putting other elements into a structure from the Materials Project or the Crystallography Open Database and relaxing it with the learned potential PET-OMat", "slab": {"atoms": 72, "thickness_A": 23.7, "surface_cell": {"a": 3.96, "b": 11.63, "gamma": 90.0}}}, "values": {"surface_energy_J_per_m2": 0.43, "ionisation_energy_eV": 5.4, "electron_affinity_eV": 2.99, "ionisation_energy_hse06_eV": 6.42, "electron_affinity_hse06_eV": 2.62, "gap_at_face_eV": 2.41, "tensile_surface_stress_averaged_over_directions_N_per_m": 0.7, "outer_atoms_move_out_from_slab_middle_A": {"Bi": -0.12, "F": 0.04}}, "ground_state": {"method": "r²SCAN", "program": "dft", "energy_above_hull_meV_per_atom": 19, "magnetic_order": "none"}, "notes_on_the_results": {"notes": ["The values leave out spin–orbit coupling, which takes the crystal's gap from 2.41 to 1.92 eV, and can move both band edges.", "Another cut of this face gives 0.41 J/m²."]}, "run_times": {"this_property": ["The learned potential PET-OMat, first guess at the structure, which DFT may not use (6 atoms): 9 s on 4 vCPUs (AMD EPYC).", "The learned potential PET-OMat, screening and relaxations of candidate slabs, 3 runs (at most 128 atoms): from 45 s (1 face) to 8.5 min (13 faces) on 16 vCPUs (AMD EPYC), summing to 10 min.", "r²SCAN relaxation in a fixed cell, 8 runs (cell with vacuum): from 11 s (48 atoms, 9 k-points, 2 steps) to 53 s (72 atoms, 10 k-points, 6 steps) on 16 vCPUs (AMD EPYC), summing to 3.7 min.", "r²SCAN single point, 10 runs: from 4 s (12 atoms, 80 k-points) to 76 s (48 atoms, 8 k-points, cell with vacuum) on 4 vCPUs, summing to 5.1 min.", "r²SCAN single point, 5 runs (cell with vacuum): from 17 s (42 atoms, 18 k-points) to 40 s (72 atoms, 12 k-points) on 16 vCPUs (AMD EPYC), summing to 2.1 min.", "r²SCAN single point with band energies, 4 runs (cell with vacuum): from 27 s (42 atoms, 18 k-points, bands at 26 k-points) to 86 s (72 atoms, 12 k-points, bands at 21 k-points) on 16 vCPUs (AMD EPYC), summing to 3.2 min.", "r²SCAN single point with band energies, 2 runs (6 atoms, bands at 1 k-point): 5 s (72 k-points) and 6 s (108 k-points) on 4 vCPUs.", "HSE06 single point with band energies (6 atoms, 108 k-points, bands at 2 k-points): 11 s on 16 vCPUs (AMD EPYC).", "HSE06 single point, 4 runs (cell with vacuum): from 31 s (36 atoms, 9 k-points) to 1.7 min (48 atoms, 8 k-points) on 16 vCPUs (AMD EPYC), summing to 4.4 min.", "Together these used 6.8 vCPU-hours.", "These runs were for 4 cuts of its faces together."]}}